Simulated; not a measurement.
{"fragment": "SiH3SiH2", "formula": "Si2H5", "covered_by": "PF3*, 3 in the cell, or 3.1 a nm²", "face": "CsCl-type RuSi(110)", "about": "Part of a network of reactions for the thermal atomic layer deposition of RuSi on itself. The slab was cut from the crystal at rev-vdW-DF2's lattice (a = 2.931 Å), and is 6.3 Å thick, with its lowest 50% of atoms held and Ru and Si outermost. In rev-vdW-DF2 it had the lowest surface energy of 8 endings of 5 low-index faces that aren't polar, each in its smallest cell, at chemical potentials midway between those of the film's equilibria with its two neighbouring solids. In rev-vdW-DF2's tests of this slab with Cl, CO and an adatom, a finer k-mesh than the energies' moved an energy of adsorption by up to 0.03 eV (1.5%), a wider cell (where the site was the same) by 0.02 eV (1.1%), and more held layers by 0.04 eV (2.2%), where the percentages are of those energies' mean size. The film is taken to be this form of the crystal, though it may grow in another, or be amorphous.", "method": "Plane-wave PAW DFT in our DFT code. rev-vdW-DF2 made the structures and vibrations, from starts that learned potentials proposed, and r²SCAN+rVV10, optB88-vdW and RPBE are single points on those structures. optB88-vdW is close kin to rev-vdW-DF2, so their agreement shows little. RPBE has no dispersion, so it binds large fragments too weakly, to the slab and to each other. A star marks what is adsorbed. Energies are electronic, with no zero-point energy unless they say so. PET-MAD ran with D3 dispersion. The slab is Ru32Si32, with its lowest 32 atoms held, in a cell of 0.97 nm² by 22.5 Å, with a dipole correction. Its k-mesh is 2×2 shifted for structures and 3×3 for energies, which are extrapolated from a Gaussian smearing of 0.2 eV. Each energy had a search for lower electronic states. rev-vdW-DF2's also tested for a magnet, and the other methods have spin only where it found one. In a bond or a structure the slab's atoms are marked (s) and the layer's (l), and z is from the slab's highest atom under the layer alone. Atoms count as bonded within 1.22 times the sum of their covalent radii plus 0.1 Å, and hollows of different stacking aren't told apart. Wavenumbers are with the slab held still, so by the reduced mass the stretch of a bond to one of its atoms is too low, by up to about half where that atom is much the lighter. The layer is held still too, so the stretch of a heavy atom's bond to one of its light atoms can be several times too low. The layer's copies are spectators, and whatever the equation names is added to them. Every structure has that same count, which stay whole on the slab but are arranged anew, and its energy is taken against the layer alone, as its own search arranged it, which needn't be the lowest way. What is added can squeeze the spectators into the rest of a small cell, which can cost more than on a wide face at this coverage. Only a metal atom that is added, bare or in a complex, may bond to spectators, and not if one of its ligands is their like. Any other bond to one counts as another species, and so as another step. Whether such a layer would form, or last at a process's temperature, isn't tested here.", "the_layer_alone_in_rev-vdW-DF2": {"copies_by_their_bonds": {"P to 1 Ru": 3}}, "known_errors": ["Against 9 binding energies of H, O and small molecules on Ru, Rh and Ir, derived from measurements, the mean absolute error was 0.33 eV (29% of the mean size) in rev-vdW-DF2, 0.49 (43%) in r²SCAN+rVV10, 0.33 (29%) in optB88-vdW and 0.29 (25%) in RPBE. In rev-vdW-DF2, all of them were too strong. RPBE's error is mostly that of NH₃ and two alkanes, which it binds too weakly or not at all. In rev-vdW-DF2, 7 differences between them of over 0.2 eV (0.61 on average) were 25% off, and 100% had the right sign. So rev-vdW-DF2 missed our pass mark (0.2 eV and 25%, with differences under 50% off and 85% right in sign). Trends between faces are barely tested. No measured case had a halogen, a precursor or a large ligand, or was on Mo or a compound.", "That check is of clean faces. Among spectators only two values were checked, water's binding among O on Ru and CO's barrier to burning among O on Rh (with 0.44 of a layer, against the measured 0.5), and the mean absolute error was 0.18 eV (20% of the mean size) in rev-vdW-DF2, 0.33 (37%) in r²SCAN+rVV10, 0.18 (21%) in optB88-vdW and 0.27 (30%) in RPBE. These are too few for a pass.", "A lower arrangement may exist. A fragment that is no step's reactant has seldom had such a start.", "Of 161 random states and tops on covered faces, a search twice as long from another seed found one lower by over 0.1 eV for 29 (18%), by 1.12 eV at most, and only a higher one for 25. It found one for 1 of the 2 that had none.", "In 14 random cases with no spin in the narrower cells, VASP's r²SCAN+rVV10 gave the saddles' heights over their two ends within 0.008 eV of this program's on average (1.0% of their mean size), and 0.04 eV at worst."], "search": "The learned potential PET-MAD relaxed 72 starts, and then 32 changes to the lowest. One more had DFT's state on the clean face, held while the spectators settled. Some were set aside, as it broke up (12 starts); a spectator broke up (3 starts); a spectator rose out of contact with the slab (2 starts). Another learned potential relaxed the lowest again. DFT relaxed 5 of the proposed structures.", "reaction": "2 SiH4(g) → SiH3SiH2* + 1.5 H2(g)", "its_energy_eV": {"covered": {"rev-vdW-DF2": -2.01, "r²SCAN+rVV10": -2.18, "optB88-vdW": -1.78, "RPBE": -0.65, "range": "1.53 eV, 92% of their mean size (0.40 eV without RPBE)", "signs": "agree"}, "clean": {"rev-vdW-DF2": -2.38, "r²SCAN+rVV10": -2.55, "optB88-vdW": -2.12, "RPBE": -1.42}}, "rise_from_the_clean_face_eV": {"rev-vdW-DF2": 0.38, "r²SCAN+rVV10": 0.38, "optB88-vdW": 0.34, "RPBE": 0.77, "range": "0.43 eV, 92% of their mean size (0.04 eV without RPBE)", "signs": "agree"}, "in_rev-vdW-DF2": {"bonded": "Si to 2 Ru and 2 Si; Si to 2 Ru; H to 1 Ru", "bonded_on_the_clean_face": "Si to 2 Ru and 2 Si; Si to 2 Ru; H to 1 Ru", "bonds_to_the_slab_Å": {"Si1–Ru(s)": [2.42, 2.49], "Si1–Si(s)": [2.92, 2.92], "Si4–Ru(s)": [2.39, 2.67], "H7–Ru(s)": [1.76]}, "own_bonds_Å": {"Si1–H2": 1.5, "Si1–H3": 1.5, "Si1–Si4": 2.86, "Si4–H5": 1.49, "Si4–H6": 1.49, "Si4–H7": 1.69}, "bader_charge_e": 0.49, "bader_charges_e": {"Si1": 1.56, "H2": -0.63, "H3": -0.63, "Si4": 1.91, "H5": -0.62, "H6": -0.62, "H7": -0.47}, "work_function_eV": {"the_layer_alone": 5.3, "with_it": 5.19}, "wavenumbers_cm-1": "134 144 172 230 308 321 334 485 501 515 597 641 684 933 969 1264 1476 2136 2141 2184 2191", "to_the_nearest_spectators_Å": ["H5–F(l) 2.33", "H6–F(l) 2.33", "Si1–F(l) 3.16"], "structure_Å": "Si1 0.00 0.00 1.84; H2 -0.97 0.67 2.76; H3 0.96 -0.68 2.76; Si4 -1.66 -2.33 2.00; H5 -0.68 -3.01 2.89; H6 -2.63 -1.63 2.87; H7 -2.61 -3.68 1.65; Si(s) 1.63 -1.36 -0.18; Si(s) -1.82 1.08 -0.18; Ru(s) 0.71 1.01 -0.24; Ru(s) -0.93 -1.33 -0.05; Ru(s) -2.60 -3.67 -0.10; F(l) -0.05 -5.24 3.08; F(l) -4.94 -1.84 3.08; F(l) 1.70 2.37 3.05"}, "doubts": ["Some of these results are doubtful; see the notes after them."], "notes_on_the_results": {"doubts": ["SiH3SiH2* on the clean face is 0.63 eV higher in rev-vdW-DF2 in the lowest pose found with no bond past the usual limit.", "In rev-vdW-DF2 1 of 6 starts of SiH3SiH2* on the clean face didn't stay as they were. The lowest of those became SiH2SiH2* + H*, 0.37 eV above the given state, which may be short-lived."]}, "run_times": ["a search for a fragment's layers with the learned potential PET-MAD (96 atoms): 1,677 s on 16 vCPUs (AMD EPYC).", "anneals by molecular dynamics, and relaxations with a learned potential, and not DFT (76 atoms): 158 s on one shared H100.", "relaxations with a learned potential, and not DFT, 2 runs (76 to 83 atoms): 2 s each on one shared H100.", "rev-vdW-DF2 relaxation of a slab in our DFT code, 10 runs (76 to 83 atoms): 49 to 149 s each on 16 vCPUs (AMD EPYC, Intel Xeon).", "rev-vdW-DF2 single point on a slab in our DFT code, with a search for lower electronic states, 4 runs (76 to 83 atoms): 17 to 250 s each on 16 vCPUs (AMD EPYC, Intel Xeon).", "a search for a fragment's poses with the learned potential PET-MAD (71 atoms): 102 s on 16 vCPUs (AMD EPYC).", "a search for a fragment's poses among spectators with the learned potential PET-MAD (83 atoms): 398 s on 16 vCPUs (Intel Xeon).", "a search for spectators' places around a held fragment with the learned potential PET-MAD (83 atoms): 82 s on 16 vCPUs (AMD EPYC).", "r²SCAN+rVV10 single point on a slab in our DFT code, with a search for lower electronic states, 2 runs (76 to 83 atoms): 78 to 152 s each on 16 vCPUs (AMD EPYC).", "optB88-vdW single point on a slab in our DFT code, with a search for lower electronic states, 2 runs (76 to 83 atoms): 36 to 138 s each on 16 vCPUs (AMD EPYC, Intel Xeon).", "RPBE single point on a slab in our DFT code, with a search for lower electronic states, 2 runs (76 to 83 atoms): 27 to 33 s each on 16 vCPUs (AMD EPYC).", "rev-vdW-DF2 force constants of an adsorbate by finite differences in our DFT code, 2 runs (83 atoms): 134 to 184 s each on 16 vCPUs (AMD EPYC)."]}